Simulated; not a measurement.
{"formula": "Bi3FeMo2O12", "space_group": "C2/c", "property": "relaxed structure and ground state", "method": {"name": "LDA", "program": "dft", "in_general": "The crystal is relaxed with density functional theory in a plane-wave PAW code, using LDA, the local density approximation, with spin. DFT starts from a learned potential's guess (PET-MAD or PET-OMat) where that lies near the starting structure, and from the starting structure too where the guess goes far. A few collinear magnetic orders are tried wherever a moment survives, and the relaxation keeps the starting symmetry unless such an order lowers it. All this is at 0 K, for perfectly ordered crystals, without zero-point energy, spin–orbit coupling, a Hubbard U or long-range dispersion forces.", "caveats": ["Its PAW files were made for PBE, and in tests two programs' LDA formation energies typically differed by 0.01 eV per atom, and by 0.02 in oxides."]}, "caution": "Some of these results are doubtful; see the notes after them.", "structure": {"cell": {"a": 16.662, "b": 11.374, "c": 5.212, "beta": 107.94}, "sites": [["Bi", "4e", 0, 0.1448, 0.25], ["Bi", "8f", 0.1521, 0.3853, 0.4081], ["Fe", "4e", 0, 0.6244, 0.25], ["Mo", "8f", 0.1682, 0.1265, 0.9193], ["O", "8f", 0.0512, 0.29, 0.5354], ["O", "8f", 0.0877, 0.4557, -0.0002], ["O", "8f", 0.0903, 0.0424, 0.6848], ["O", "8f", 0.1149, 0.2076, 0.1151], ["O", "8f", 0.2201, 0.2127, 0.7399], ["O", "8f", 0.2459, 0.0384, 0.1466]], "relaxed_in": "LDA", "starting_structure": "a calculated one from the Materials Project", "before_relaxation": {"space_group": "C2/c", "cell": {"a": 17.137, "b": 11.834, "c": 5.348, "beta": 107.61}, "sites": [["Bi", "4e", 0, 0.1559, 0.25], ["Bi", "8f", 0.1519, 0.3876, 0.41], ["Fe", "4e", 0, 0.6181, 0.25], ["Mo", "8f", 0.1681, 0.1284, 0.9244], ["O", "8f", 0.0498, 0.2967, 0.5293], ["O", "8f", 0.0879, 0.4585, 0.0076], ["O", "8f", 0.0904, 0.0475, 0.6969], ["O", "8f", 0.1158, 0.2095, 0.1231], ["O", "8f", 0.2167, 0.2124, 0.737], ["O", "8f", 0.247, 0.0416, 0.1417]]}}, "values": {"volume_Å3_per_atom": 13.05, "density_g_per_cm3": 7.54, "formation_energy_eV_per_atom": -1.856, "band_gap_eV": 1.06, "magnetic_order": "antiferromagnetic", "net_spin_moment_μB_per_formula_unit": 0.0, "largest_atomic_spin_moment_μB": 3.46}, "notes_on_the_results": {"notes": ["Relaxed Bi₃FeMo₂O₁₂: space group C2/c, 36 atoms in the primitive cell, 13.05 Å³ per atom, 7.54 g/cm³", "Neighbours: Bi1 and Bi2 have 8 O at 2.21 to 2.72 Å. Fe has 4 O (2 at 1.87 and 2 at 1.88 Å) [FeO₄ tetrahedron, angles 104 to 122°]. Mo has 4 O (2 at 1.76, 1 at 1.77 and 1 at 1.80 Å) [MoO₄ tetrahedron, angles 107 to 115°]. O1 and O2 have 1 Fe at 1.87 to 1.88 Å and 2 Bi at 2.21 to 2.26 Å. O3, O4 and O6 have 1 Mo at 1.76 to 1.80 Å and 2 Bi at 2.34 to 2.69 Å. O5 has 1 Mo at 1.76 Å and 2 Bi at 2.63 and 2.72 Å. The shortest Bi–Fe distance is 3.52 Å, Bi–Bi 3.65 Å, Bi–Mo 3.72 Å, Mo–Mo 3.82 Å, Fe–Fe 3.85 Å and Fe–Mo 3.89 Å.", "Formation energy: −1.856 eV per atom, from rhombohedral Bi (space group R-3m), hcp Fe (space group P6_3/mmc; LDA puts this form 160 meV per atom lower than bcc Fe), bcc Mo (space group Im-3m) and O₂ molecules.", "Magnetism: antiferromagnetic, with no net moment. Spins are opposed in half of the Fe–Fe pairs at 3.85 Å and in all at 5.21 Å. The spins form (001) layers 2.5 Å apart, two up and two down. The moments within atomic spheres, whose radii are about 0.4 of each atom's shortest bond and so grow with it, are Fe ±3.46, O1 ±0.15, O2 ±0.16 μB.", "This is the lowest state found from ten collinear starts. On the structure relaxed from parallel spins, rougher runs with fewer k-points give the states these energies in meV per Fe, by the share of Fe–Fe pairs that are opposed: this order (half at 3.85 Å and half at 8.43 Å), −18.2; half at 3.85 Å and none at 8.43 Å, −18.2; half at 3.85 Å and all at 8.43 Å, −18.1; all at 3.85 Å and half at 8.43 Å, −10.8; parallel, 0. With the full k-points, and relaxed only where that promised a gain, this state lies 18.2 meV per Fe below parallel spins. Relaxing this order promised next to no gain, so its structure is the one to which the parallel start relaxed. The list leaves out further states, from −10.7 up.", "Band gap (LDA): 1.06 eV. Whether it is direct is left open, since the calculated cell, of 72 atoms, is nearly 6 copies of a smaller one, whose bands it folds together. Spin–orbit coupling, which is left out, may narrow or close this gap. In our tests on 266 insulators with bismuth, pooled over methods from PBE and r²SCAN to hybrids and G₀W₀, it took 0.45 eV off the gap in the median, and up to 1.7."], "on_the_method": {"caveats": ["Whether it is direct is left open, since the calculated cell, of 72 atoms, is nearly 6 copies of a smaller one, whose bands it folds together. Spin–orbit coupling, which is left out, may narrow or close this gap. In our tests on 266 insulators with bismuth, pooled over methods from PBE and r²SCAN to hybrids and G₀W₀, it took 0.45 eV off the gap in the median, and up to 1.7."]}}, "run_times": {"this_calculation": ["The learned potential PET-OMat, first guess at the structure, which DFT may not use (36 atoms): 9 s on 4 vCPUs (Intel Xeon).", "LDA single point, 2 runs (36 atoms): 22 s (24 k-points, spin-polarised) and 24 s (36 k-points, light settings) on 4 vCPUs (AMD EPYC).", "LDA single point, 16 runs (spin-polarised): from 8 s (36 atoms, 36 k-points, light settings) to 79 s (72 atoms, 48 k-points) on 16 vCPUs (AMD EPYC), summing to 6.8 min.", "LDA relaxation (36 atoms, 40 k-points, spin-polarised, 8 steps): 29 s on 16 vCPUs (AMD EPYC).", "LDA single point with band energies, 3 runs (72 atoms, 48 k-points, spin-polarised): from 1.9 min (bands at 30 k-points) to 2.2 min (bands at 38 k-points) on 16 vCPUs, summing to 6.2 min.", "Together these used 3.7 vCPU-hours."]}}